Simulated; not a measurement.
{"formula": "TlCuPaS3", "space_group": "Cmcm", "property": "relaxed structure and formation energy", "method": {"name": "r²SCAN", "program": "dft", "known_error": "On compounds of Pa to Cm in our tests, with or without rVV10, it missed over 50 measured formation enthalpies by 0.07 to 0.08 eV per atom and 147 volumes by 2.2% on average. Its competing phases and elements may have used any of our builds. Put on one zero, their energies agreed within 0.13 meV per atom in nine of ten, but about one magnetic run in fifty ended in another state."}, "notes": ["A learned potential took the relaxation's first steps, and DFT finished it. No distortion of lower symmetry was looked for, except any that an order of spins or orbitals brings, so the crystal may be unstable against one.", "The values with spin–orbit coupling rest on a further run, with no atom moved and the spins started along c. All the others leave it out. With Pa to Cm we haven't tested the coupling's effect on the formation energy against measurement, and it can differ much between functionals and between programs.", "The hull is built from a list of measured and predicted phases of these elements, in the same method. Most of those were relaxed by a learned potential and then loosely by DFT, which in a few left the potential's cell as it was.", "In our tests the cohesive energies of 22 transition metals missed by 0.4 eV per atom on average, and a compound carries its elements' errors in proportion.", "In our tests the cohesive energies of Th to Cm missed by up to 1 eV per atom.", "Without spin–orbit coupling, which lowers free atoms of Tl, Pb, Bi and Po, the cohesive energy is too high.", "A label such as S1 counts that element's sites, in the structure's order.", "The formation energy is relative to hcp Tl, fcc Cu, tetragonal Pa and orthorhombic S₈.", "Our list of phases has no other structure of this formula, so none was compared.", "Few compounds of Pa have been made, so a missing competing phase is likelier than usual.", "A partly filled 5f shell has several states in r²SCAN, and a calculation can end in one that is up to 0.1 eV per atom above the lowest, with another gap and another ranking of the magnetic orders.", "The moments on protactinium are the spins alone, without the orbital moment, which opposes the spin and is usually as large or larger. The real moments on protactinium, and their order, may be quite different, or they may vanish.", "Protactinium has no stable isotope, so this crystal is radioactive.", "Its gap is called direct or indirect in the zone of the magnetic cell, which is twice as large as the crystal's primitive cell and folds its bands. r²SCAN puts the filled 5f levels of protactinium too high and the empty ones too low, so the real gap may be much wider than r²SCAN's.", "Its two gaps alone don't show whether spin–orbit coupling has inverted the bands.", "With spin–orbit coupling a gap in r²SCAN is usually too narrow, unless the bands are inverted, so it needn't be nearer the real one than the gap without.", "r²SCAN can choose the wrong magnetic order, or give one to a crystal that really has none."], "values": {"formation_energy_eV_per_atom": -1.221, "energy_above_hull_meV_per_atom": 0, "cohesive_energy_eV_per_atom": 4.76, "band_gap_eV": 0.65, "gap_is_direct": false, "least_direct_gap_eV": 0.67, "density_g_per_cm3": 6.71, "volume_Å3_per_atom": 24.55, "magnetic_order": "antiferromagnetic", "kind_of_order_is_decided_in_this_method": true, "net_moment_μB_per_formula_unit": 0.0, "formation_energy_with_spin_orbit_eV_per_atom": -1.19, "band_gap_with_spin_orbit_eV": 0.35, "dimensions_of_bonding": 3, "is_polar": false, "nearest_neighbours_Å": {"Cu–S": 2.31, "Pa–S": 2.74, "Tl–S": 3.28}, "neighbours": {"Tl": "8 S (2 at 3.28, 4 at 3.34 and 2 at 3.69 Å) and 2 Cu at 3.68 Å [1 more S at 4.41 Å]", "Cu": "4 S (2 at 2.31 and 2 at 2.41 Å) and 4 Pa at 3.33 Å [CuS₄ tetrahedron, angles 107 to 114°]", "Pa": "6 S (2 at 2.74 and 4 at 2.75 Å) and 4 Cu at 3.33 Å [PaS₆ octahedron, angles 86 to 94°]", "S1": "2 Cu at 2.41 Å (113° apart), 2 Pa at 2.74 Å and 2 Tl at 3.28 Å", "S2": "1 Cu at 2.31 Å, 2 Pa at 2.75 Å and 3 Tl (2 at 3.34 and 1 at 3.69 Å)"}, "lowest_mixture_of_other_formulas": [{"formula": "TlPaS3", "space_group": "R-3", "share_of_atoms": 0.833, "formation_energy_eV_per_atom": -1.431, "structure_is_from": "OQMD"}, {"formula": "Cu", "share_of_atoms": 0.167}], "energy_above_that_mixture_meV_per_atom": -29}, "structure": {"cell": {"a": 4.023, "b": 14.009, "c": 10.452}, "sites": [["Tl", "4c", 0, 0.2552, 0.25], ["Cu", "4c", 0, 0.5351, 0.25], ["Pa", "4a", 0, 0, 0], ["S", "4c", 0, 0.9406, 0.25], ["S", "8f", 0, 0.3755, 0.5645]], "relaxed_in": "r²SCAN", "before_relaxation": {"source": "a calculated one from the Open Quantum Materials Database", "space_group": "Cmcm", "cell": {"a": 3.96, "b": 14.218, "c": 10.333}, "sites": [["Tl", "4c", 0, 0.2521, 0.25], ["Cu", "4c", 0, 0.5336, 0.25], ["Pa", "4a", 0, 0, 0], ["S", "4c", 0, 0.9385, 0.25], ["S", "8f", 0, 0.3759, 0.5631]]}}, "notes_on_the_results": {"notes": ["Through its 8 S, Tl shares faces with 2 Tl, edges with 4 Tl, 3 Cu and 6 Pa, and corners with 4 Cu and 4 Pa. Through its 4 S, Cu shares edges with 3 Tl and 4 Pa, and corners with 4 Tl and 2 Cu (Cu–S–Cu 113°). Through its 6 S, Pa shares edges with 6 Tl, 4 Cu and 2 Pa, and corners with 4 Tl and 2 Pa (Pa–S–Pa 145°)."]}, "run_times": {"relaxation_and_ground_state": ["The learned potential PET-MAD, first guess at the structure, which DFT may not use (12 atoms): 15 s on 4 vCPUs (AMD EPYC).", "r²SCAN single point, 2 runs (12 atoms): 18 s (160 k-points, light settings) and 23 s (48 k-points, spin-polarised) on 4 vCPUs (AMD EPYC).", "r²SCAN single point, 10 runs (spin-polarised, light settings): from 12 s (12 atoms, 160 k-points) to 1.9 min (24 atoms, 96 k-points) on 16 vCPUs (AMD EPYC), summing to 6.8 min.", "r²SCAN relaxation, 4 runs (spin-polarised): from 26 s (12 atoms, 144 k-points, 7 steps) to 59 s (24 atoms, 72 k-points, 2 steps) on 16 vCPUs (AMD EPYC), summing to 2.9 min.", "r²SCAN single point with band energies, 4 runs (24 atoms, spin-polarised): from 27 s (20 k-points, bands at 16 k-points) to 85 s (72 k-points, bands at 109 k-points) on 16 vCPUs (AMD EPYC), summing to 3.6 min.", "r²SCAN+SOC single point with band energies, 2 runs (24 atoms, 20 k-points): 83 s (with a search for the band edges over many further k-points) and 1.9 min (bands at 16 k-points) on 16 vCPUs.", "Together these used 4.5 vCPU-hours."]}}